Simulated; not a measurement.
{"conductor": "Mo (bcc)", "boundary": "Σ11 (113)[1-10] symmetric tilt boundary", "disorientation_deg": 50.5, "guest": "Zn", "series": ["The resistance that guests add to the Σ11 (113)[1-10] symmetric tilt boundary of Mo (bcc)", "The resistance that Zn adds to conductors' grain boundaries"], "method": "Landauer transmission at zero bias between two semi-infinite perfect crystals, from plane-wave PAW DFT in our DFT code, in r²SCAN, PBEsol and LAK (the meta-GGA of Lebeda, Aschebrock and Kümmel), all on one structure. The junction's potential comes from a slab of 104 atoms, with about 15 Å or more of each crystal, k-points that span 38 Å or more, a Gaussian smearing of 0.1 eV and no search for lower electronic states. Each crystal's potential comes from a bulk run of its own. The plane waves fade out smoothly around 450 eV in r²SCAN, 300 eV in PBEsol and 570 eV in LAK. The conductance per area, G, is averaged over the electrons' energies at 300 K, with the atoms at rest, and is summed over 847 inequivalent k-points in r²SCAN, which the program refined. With G₁ and G₂ the perfect crystals' ballistic conductances, the specific resistance is 1/G − (1/G₁ + 1/G₂)/2, a formula that takes the arriving electrons' directions to be randomised. 1 fΩ m² is 10⁻¹⁵ Ω m². Those sizes and methods are of the cell with 3.04 guests per nm². The clean boundary has the same cutoffs, in its own repeat.", "structure_found_by": "The clean boundary is flat, ordered and at 0 K. 5,109 trials on interatomic potentials, ranked by the learned potential PET-MAD, proposed its forms. r²SCAN relaxed the best in a periodic bicrystal, whose boundaries are about 14 Å apart, and this is the lowest that ended soundly, or the simplest that ties with it. It was then set between two perfect crystals at r²SCAN's lattice, which were held at the offset of that bicrystal's grains, and r²SCAN relaxed the 19 Å between them again, in a slab with about 7 Å or more of each. At 1.01 guests per nm², a learned potential proposed the guest's sites, r²SCAN relaxed 6 of them, and the lowest sound one was taken. Each denser cell starts from that site in a smaller repeat, with no new search, so it needn't be the lowest form at its coverage, and whether it would form wasn't calculated. Every cell was relaxed as a bicrystal with guests at one of its two boundaries, whose grains could part and slide, and then between perfect crystals as the clean one was. The guests are an ordered array, and not a random one. The dilute guest had no moment over 0.1 μB, so no cell has spin.", "tests": "On 15 ordered grain boundaries in 11 conductors, 25 Å of each crystal in the slab changed the resistance by at most 0.5%. Relaxing a region about 10 Å thicker around each of those boundaries changed its resistance by at most 2%. As a second code, SIESTA with TBtrans repeated 200 of our smaller ordered boundaries in PBEsol, on the same structures and by the same formula. Of those, 95 had a guest, and 183 were drawn at random. It gave no result on 2 more. Our DFT code's whole resistance differed from SIESTA's by a median 1.3%, and by at most 20%. In seven null tests, in which the guest was the host's own atom in a shaken supercell, the resistance came within 1.5% of the clean boundary's, and our margin for a real change is twice that. Without the refined run, what the guests add in the main method moved by a median 0.2% of the clean boundary's resistance, and by at most 3%, in 51 cells of 19 cases. A null test at copper's coherent twin was then 3.6% off, so without that run the margin is 7% at a boundary that reflects under a tenth.", "lab_check": "We found no usable measurement of what a known amount of an impurity adds to a boundary's resistance. On elemental metals' clean boundaries this method missed its lab check, as in earlier studies, since real polycrystals resisted up to several times as much.", "the_dilute_site": {"about": "In r²SCAN, PBEsol and RPBE, on r²SCAN's structures, scaled to each method's lattice, at a fixed length and at 0 K. A negative energy favours the boundary over the guest's lowest site in the bulk. In 20 tests, twice the area moved such an energy by about 0.04 eV on average (3 to 6% of the mean size), and by 0.2 eV at most. The lab check above isn't of these energies.", "sort": "in place of Mo", "distance_from_the_boundary's_plane_A": 0.15, "segregation_energy_eV": {"r²SCAN": -0.72, "PBEsol": -0.58, "RPBE": -0.54}}, "by_coverage": [{"guests_per_nm2": 1.01, "guests'_spacing_along_their_rows_and_between_those_A": [10.0, 9.9], "doubts": ["Some of these results are doubtful; see the notes after them."], "results": {"r²SCAN": {"specific_resistance_fOhm_m2": 0.887, "conductance_per_fOhm_m2": 0.5858, "perfect_crystal's_ballistic_conductance_per_fOhm_m2": 1.22, "percent_of_channels_reflected": 52.0, "program's_estimate_of_the_k_sum's_error_in_the_conductance_percent": 0.9}, "PBEsol": {"specific_resistance_fOhm_m2": 0.85, "conductance_per_fOhm_m2": 0.6087, "perfect_crystal's_ballistic_conductance_per_fOhm_m2": 1.26, "percent_of_channels_reflected": 51.7, "program's_estimate_of_the_k_sum's_error_in_the_conductance_percent": 0.9}, "LAK": {"specific_resistance_fOhm_m2": 0.936, "conductance_per_fOhm_m2": 0.5598, "perfect_crystal's_ballistic_conductance_per_fOhm_m2": 1.18, "percent_of_channels_reflected": 52.4, "program's_estimate_of_the_k_sum's_error_in_the_conductance_percent": 0.9}}, "clean_boundary's_specific_resistance_fOhm_m2": {"r²SCAN": 0.858, "PBEsol": 0.817, "LAK": 0.91}, "added_resistance_fOhm_m2": {"r²SCAN": 0.029, "PBEsol": 0.033, "LAK": 0.026}, "added_as_percent_of_the_clean": {"r²SCAN": 3, "PBEsol": 4, "LAK": 3}, "agreement": "The change is within our margin of 3% in some of the methods.", "in_r²SCAN": {"guest's_neighbours_within_1.25_times_its_shortest_bonds_A": {"Mo": [2.53, 2.56, 2.65, 2.65, 2.67, 2.67, 2.68, 2.83, 2.83, 3.0, 3.0]}, "widening_over_the_clean_boundary_A": -0.03, "grains'_slide_from_the_start_A": 0.03, "largest_change_in_a_distance_under_3.5_A_from_the_start_A": 0.02, "guest's_Bader_charge_e": -0.44}, "notes_on_the_results": {"doubts": ["In r²SCAN and PBEsol and LAK this cell or the clean one lacks the second, refined self-consistent run, so their difference is less sure.", "In the transmission's longer slab r²SCAN leaves a force of 0.14 eV/Å on a relaxed atom."]}}, {"guests_per_nm2": 3.04, "guests'_spacing_along_their_rows_and_between_those_A": [4.5, 7.4], "doubts": ["Some of these results are doubtful; see the notes after them."], "results": {"r²SCAN": {"specific_resistance_fOhm_m2": 1.16, "conductance_per_fOhm_m2": 0.5047, "perfect_crystal's_ballistic_conductance_per_fOhm_m2": 1.22, "percent_of_channels_reflected": 58.7, "program's_estimate_of_the_k_sum's_error_in_the_conductance_percent": 0.8}, "PBEsol": {"specific_resistance_fOhm_m2": 1.09, "conductance_per_fOhm_m2": 0.5295, "perfect_crystal's_ballistic_conductance_per_fOhm_m2": 1.26, "percent_of_channels_reflected": 57.9, "program's_estimate_of_the_k_sum's_error_in_the_conductance_percent": 0.9}, "LAK": {"specific_resistance_fOhm_m2": 1.25, "conductance_per_fOhm_m2": 0.4749, "perfect_crystal's_ballistic_conductance_per_fOhm_m2": 1.18, "percent_of_channels_reflected": 59.6, "program's_estimate_of_the_k_sum's_error_in_the_conductance_percent": 0.8}}, "clean_boundary's_specific_resistance_fOhm_m2": {"r²SCAN": 0.858, "PBEsol": 0.817, "LAK": 0.91}, "added_resistance_fOhm_m2": {"r²SCAN": 0.305, "PBEsol": 0.277, "LAK": 0.345}, "added_as_percent_of_the_clean": {"r²SCAN": 36, "PBEsol": 34, "LAK": 38}, "agreement": "All 3 methods with a value have it raise the resistance, by 34% to 38%.", "in_r²SCAN": {"guest's_neighbours_within_1.25_times_its_shortest_bonds_A": {"Mo": [2.52, 2.57, 2.62, 2.62, 2.65, 2.65, 2.68, 2.81, 2.83, 3.05, 3.05]}, "widening_over_the_clean_boundary_A": -0.11, "grains'_slide_from_the_start_A": 0.08, "largest_change_in_a_distance_under_3.5_A_from_the_start_A": 0.19, "guest's_Bader_charge_e": -0.42}, "notes_on_the_results": {"doubts": ["In r²SCAN and PBEsol and LAK this cell or the clean one lacks the second, refined self-consistent run, so their difference is less sure.", "In the transmission's longer slab r²SCAN leaves a force of 0.17 eV/Å on a relaxed atom."]}}], "the_boundary": {"about": "In r²SCAN, for the clean boundary in the periodic bicrystal. A bond joins atoms within 3.8 Å. An atom is disturbed if its neighbours lie, as a root mean square, over a tenth of the shortest bond from their places in either grain.", "lattice_constants_A": [3.151, 3.151, 3.151], "energy_J_m2": 2.032, "excess_volume_A3_per_A2": 0.28, "repeat's_area_A2": 32.9, "the_boundary's_plane_is": "no mirror or glide plane", "disturbed_atoms_per_nm2": 27.3, "net_bonds_missing_per_nm2": 12.1, "shortest_distances_A": {"bicrystal": {"Mo–Mo": 2.47}, "bulk": {"Mo–Mo": 2.73}}}, "structure_at_3.04_guests_per_nm2": {"guest's_place_among_the_atoms_between_counted_from_0": 19, "repeat_in_the_plane_A": [[4.4559, 0.0, 0.0], [-2.2279, 7.3892, 0.0]], "lower_crystal": {"fills_the_heights_below_A": 3.885, "vectors_A": [[-4.4559, 0.0, 0.0], [-2.2279, -7.3892, 0.0], [0.0, -2.687, 0.475]], "atoms_A": [["Mo", 1.114, 3.744, 6.973]]}, "atoms_between_A": [["Mo", 1.114, 5.089, 4.105], ["Mo", 1.114, 2.398, 4.598], ["Mo", -1.114, 7.095, 5.073], ["Mo", -1.114, 4.406, 5.55], ["Mo", 3.342, 1.722, 6.008], ["Mo", 1.114, 6.421, 6.498], ["Mo", 1.114, 3.739, 6.961], ["Mo", 1.114, 1.045, 7.451], ["Mo", -1.114, 5.746, 7.936], ["Mo", 3.342, 3.069, 8.405], ["Mo", 3.342, 0.394, 8.852], ["Mo", 1.114, 5.073, 9.358], ["Mo", 1.114, 2.438, 9.794], ["Mo", -1.114, 7.063, 10.28], ["Mo", -1.114, 4.405, 10.88], ["Mo", 3.342, 1.751, 11.208], ["Mo", 1.114, 6.341, 11.578], ["Mo", 1.114, 3.808, 12.283], ["Mo", 1.114, 1.12, 12.451], ["Zn", 3.342, 0.36, 13.671], ["Mo", 3.342, 3.037, 13.727], ["Mo", -1.114, 5.701, 14.051], ["Mo", 1.114, 0.845, 14.953], ["Mo", 1.114, 3.594, 15.157], ["Mo", 1.114, 6.161, 15.685], ["Mo", 3.342, 1.557, 16.213], ["Mo", -1.113, 4.222, 16.581], ["Mo", -1.113, 6.887, 17.143], ["Mo", 1.115, 2.248, 17.624], ["Mo", 1.115, 4.882, 18.052], ["Mo", 3.342, 0.198, 18.53], ["Mo", 3.343, 2.887, 19.01], ["Mo", -1.113, 5.571, 19.476], ["Mo", 1.115, 0.867, 19.974], ["Mo", 1.115, 3.559, 20.445], ["Mo", 1.115, 6.241, 20.912], ["Mo", 3.343, 1.538, 21.392], ["Mo", -1.113, 4.229, 21.865], ["Mo", -1.113, 6.916, 22.343], ["Mo", 1.115, 2.221, 22.828]], "upper_crystal": {"fills_the_heights_above_A": 23.052, "vectors_A": [[4.4559, 0.0, 0.0], [2.2279, 7.3892, 0.0], [0.0, 2.687, 0.475]], "atoms_A": [["Mo", 1.115, 3.565, 20.439]]}}, "run_times": ["r²SCAN relaxation between two leads, in our DFT code (70 atoms): 14 s on one H200.", "r²SCAN relaxation of a bicrystal and its third vector, in our DFT code, 2 runs (168 atoms): 177 to 228 s each on 32 vCPUs (AMD EPYC).", "r²SCAN relaxation between two leads, in our DFT code (210 atoms): 1,723 s on 32 vCPUs (Intel Xeon).", "r²SCAN transmission in our DFT code (312 atoms): 652 s on one H100.", "PBEsol transmission in our DFT code (312 atoms): 797 s on one H100.", "LAK transmission in our DFT code (312 atoms): 975 s on one H100.", "r²SCAN transmission in our DFT code, 2 runs (104 atoms): 990 to 1,622 s each on 32 vCPUs (AMD EPYC, Intel Xeon).", "PBEsol transmission in our DFT code, 2 runs (104 atoms): 1,150 to 3,006 s each on 32 vCPUs (AMD EPYC 9755, Intel Xeon).", "LAK transmission in our DFT code, 2 runs (104 atoms): 1,755 to 2,989 s each on 32 vCPUs (AMD EPYC, Intel Xeon).", "r²SCAN relaxation of a bicrystal and its third vector, in our DFT code, 2 runs (56 atoms): 43 to 139 s each on 16 vCPUs (AMD EPYC, Intel Xeon 6975P-C).", "r²SCAN relaxation between two leads, in our DFT code (70 atoms): 12 s on one H100."]}